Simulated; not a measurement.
{"formula": "SrLa6Te8", "space_group": "Fm-3m", "property": "relaxed structure and formation energy", "method": {"name": "r²SCAN+rVV10", "program": "dft"}, "notes": ["A learned potential took the relaxation's first steps, and DFT finished it. No distortion of lower symmetry was looked for, except any that an order of spins or orbitals brings, so the crystal may be unstable against one.", "The values with spin–orbit coupling rest on a further run, with no atom moved. All the others leave it out.", "The hull is built from a list of measured and predicted phases of these elements, in the same method. Most of those were relaxed by a learned potential and then loosely by DFT, which in a few left the potential's cell as it was.", "The states at the Fermi level are averaged over about 0.1 eV.", "A label such as Te1 counts that element's sites, in the structure's order.", "The formation energy is relative to fcc Sr (ferromagnetic in r²SCAN+rVV10, unlike the real metal; the moments lower that metal by about 8 meV per Sr atom), double hcp La and trigonal Te.", "Our list of phases has no other structure of this formula, so none was compared."], "values": {"formation_energy_eV_per_atom": -1.866, "energy_above_hull_meV_per_atom": 16, "cohesive_energy_eV_per_atom": 5.02, "band_gap_eV": 0.0, "states_at_fermi_level_per_eV_per_atom": 0.35, "unenhanced_sommerfeld_coefficient_mJ_per_K2_per_mol_of_atoms": 0.81, "density_g_per_cm3": 6.0, "volume_Å3_per_atom": 35.86, "magnetic_order": "none", "formation_energy_with_spin_orbit_eV_per_atom": -1.86, "band_gap_with_spin_orbit_eV": 0.0, "states_at_fermi_level_with_spin_orbit_per_eV_per_atom": 0.35, "dimensions_of_bonding": 3, "is_polar": false, "nearest_neighbours_Å": {"La–Te": 3.23, "Sr–Te": 3.3}, "neighbours": {"Sr": "6 Te at 3.30 Å [SrTe₆ octahedron]", "La": "6 Te at 3.23 Å [LaTe₆ octahedron]", "Te1": "6 La at 3.23 Å", "Te2": "4 La at 3.23 Å and 1 Sr at 3.30 Å"}, "lowest_mixture_of_other_formulas": [{"formula": "LaTe", "space_group": "Fm-3m", "share_of_atoms": 0.467, "formation_energy_eV_per_atom": -1.842, "structure_is_from": "the Materials Project"}, {"formula": "SrLa5Te8", "space_group": "I-4", "share_of_atoms": 0.467, "formation_energy_eV_per_atom": -1.899, "structure_is_from": "Alexandria"}, {"formula": "SrTe", "space_group": "Fm-3m", "share_of_atoms": 0.067, "formation_energy_eV_per_atom": -2.04, "structure_is_from": "the Materials Project"}], "energy_above_that_mixture_meV_per_atom": 16}, "structure": {"cell": {"a": 12.909}, "sites": [["Sr", "4a", 0, 0, 0], ["La", "24d", 0, 0.25, 0.25], ["Te", "8c", 0.25, 0.25, 0.25], ["Te", "24e", 0.256, 0, 0]], "relaxed_in": "r²SCAN+rVV10", "before_relaxation": {"source": "a calculated one from the Alexandria database", "space_group": "Fm-3m", "cell": {"a": 12.954}, "sites": [["Sr", "4a", 0, 0, 0], ["La", "24d", 0, 0.25, 0.25], ["Te", "8c", 0.25, 0.25, 0.25], ["Te", "24e", 0.2562, 0, 0]]}}, "notes_on_the_results": {"notes": ["Through its 6 Te, Sr shares edges with 12 La. Through its 6 Te, La shares edges with 2 Sr and 8 La, and corners with 6 La (La–Te–La 177 to 180°).", "The relaxed crystal is itself among the listed phases, one from Alexandria.", "No lower state came from starting with parallel spins."], "on_the_method": {"known_error": "On compounds with a large volume per atom in our tests, it missed measured formation enthalpies by 0.06 eV per atom and volumes by 1.7% on average. Its competing phases and elements may have used any of our builds. Put on one zero, their energies agreed within 0.13 meV per atom in nine of ten, but about one magnetic run in fifty ended in another state."}}, "run_times": {"relaxation_and_ground_state": ["The learned potential PET-MAD, first guess at the structure, which DFT may not use (15 atoms): 12 s on 4 vCPUs (AMD EPYC).", "r²SCAN+rVV10 single point, 4 runs (15 atoms): from 12 s (4×4×4 k-mesh, light settings) to 19 s (4×4×4 k-mesh, spin-polarised, light settings) on 4 vCPUs (AMD EPYC), summing to 64 s.", "r²SCAN+rVV10 relaxation, 2 runs (15 atoms): 12 s (4×4×4 k-mesh, 5 steps) and 14 s (6×6×6 k-mesh, 2 steps) on 16 vCPUs (AMD EPYC).", "r²SCAN+rVV10 single point with band energies (15 atoms, 5×5×5 k-mesh, bands at 32 k-points): 14 s on 16 vCPUs (AMD EPYC).", "r²SCAN+rVV10 single point with density of states (15 atoms, 4×4×4 k-mesh, 8×8×8 k-mesh for the density of states): 13 s on 16 vCPUs (AMD EPYC).", "r²SCAN+rVV10+SOC single point with density of states (15 atoms, 4×4×4 k-mesh, 8×8×8 k-mesh for the density of states): 38 s on 16 vCPUs (AMD EPYC).", "Together these used 29 vCPU-minutes."]}}